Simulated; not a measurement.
{"material": "amorphous SiO₂/largely crystalline HfO₂ with an oxide layer of 50% Be and 50% C, at 3.6×10¹⁴ cations/cm²", "family": "thinner and thicker dipole layers between amorphous silica and largely crystalline hafnia", "design": {"dopant": "Be", "codopant": "C", "share": 50, "cations": 4}, "added_cations_1e14_per_cm2": {"Be": 1.81, "C": 1.81}, "method": "Learned potentials made this structure. NEP89 quenched the two films, and PET-MAD relaxed them, and then, with every mass set to 25 u, melted the middle of the stack at 5000 K, held it at 3200 K for 4.5 ps, cooled it to 1400 K in 9 ps and then to 100 K, and relaxed it. r²SCAN at 500 eV (PAW, Γ point, dipole correction) then relaxed it for up to 12 steps, towards 0.12 eV/Å. Atoms tagged 0 stayed where the potentials put them, and those tagged 2 moved as one body. The undoped stacks' and crystalline oxides' values were calculated beforehand in the DFT code, with the same PAW files. A threshold shift is the vacuum step of a blank, which is the same stack with a layer of HfO₂, less this stack's. In trials with C alone, at eight cations a cell, no chain of bonds joined the silica to the hafnia in 12 of 16 cells. The shift of such a cell is that of two separate faces with the oxide between them, and not of a bonded gate stack. About half of the carbon was free CO₂. The blank's layer has as many cations as this one. What HSE06 adds to the blank is taken from a blank with eight. No cell was tested for whether bonds still join the silica to the hafnia.", "check_against_measurements": "At this dose the method failed its check. With La, Al and Y, mean shifts from the blank were 0.165 V off, where predicting no shift gives 0.166, though the three came out in the measured order. From the stack with no layer, which wasn't the check's zero, they were 0.05 V off. The measured values were interpolated or scaled from other doses, and the other elements and quantities are unchecked at this one. No measured shift was compared for Be. No measured shift was compared for C.", "limits": "There is no silicon channel, gate metal or fixed charge, and the layer was put at the interface by hand. The potentials have no explicit long-range electrostatics. PET-MAD's energies favour large dipoles more than r²SCAN's do, so it probably exaggerates differences between layers. The slab's free faces can set its gap. The melt's height is fixed by an assumed volume for each oxide, which the added thickness mostly repeats.", "note": "This is one small glass. Its step scatters from glass to glass by 0.6 to 1.2 V, depending on the layer, so only the mean of many is a prediction. A state's shares are as the DFT code divides it among the atoms, and another division would give other shares.", "zero_of_the_shifts": "The blank only adds HfO₂ to HfO₂, which should shift nothing, yet its vacuum step lies 0.21 ± 0.05 V from that of the stack with no layer, for an unknown cause. So the zero of these shifts is unsure by about that much, and those from the blank were mostly more negative than the measured ones. This layer's mean shift is negative from the blank and positive from the stack with no layer, so the calculation doesn't show which way it moves a threshold.", "threshold_shift_of_all_cells_V": {"mean": -0.078, "standard_error": 0.097, "cells": 120, "mean_from_the_stack_with_no_layer": 0.145}, "r2SCAN": {"vacuum_step_hafnia_less_silica_eV": 0.005, "slab_gap_eV": 3.998, "highest_filled_state_shares": {"O": 0.94, "Si": 0.0, "Hf": 0.06, "Be": 0.0, "C": 0.0}, "lowest_empty_state_shares": {"O": 0.68, "Si": 0.28, "Hf": 0.01, "Be": 0.01, "C": 0.02}, "threshold_shift_V": -1.379, "largest_force_left_eV_per_angstrom": 0.064, "dopants": {"Be": {"effective_coordination_number": 2.71, "oxygen_bond_angstrom": 1.516, "share_of_its_oxygens_on_Si": 0.6, "share_of_its_oxygens_on_Hf": 0.4}, "C": {"effective_coordination_number": 2.0, "oxygen_bond_angstrom": 1.161, "share_of_its_oxygens_on_Si": 0.0, "share_of_its_oxygens_on_Hf": 0.0}}, "Si_O_Si_bridges": 46, "oxygens_on_one_Si": 4, "O_O_bonds": 0}, "structure_from_the_learned_potentials": {"cell_angstrom": [10.5, 10.5, 28.0], "elements": "O O O O Si O Si O O O O O Si O O Si Si Si O Si Si O O O Si O Si O O Si O O O Si O O O O O Si Si O O Si O O O O O Si Si O O O O O O Si Si O Si O O O Si Si O O Si O O Si O Hf Hf O O O O O O O O O O O O Hf O O Hf Hf O O O Hf Hf O O Hf O Hf Hf O Hf Hf Hf Hf O O Hf O Hf O O O O O O O O O O Hf O O O O Hf Hf Hf Hf O O O O Hf O Hf O O Hf O O Be C O O O C Be O O O", "tags": "0100111100100001010001101111000100100000111011001000101111110001101011012121122222111221122212221112111211211122221211112111212221121222222121111111111111", "positions_angstrom": [[7.958, 3.794, 7.786], [6.293, 8.815, 10.189], [5.118, 6.359, 5.486], [9.864, 5.05, 6.235], [2.929, 9.596, 9.707], [1.168, 2.899, 10.165], [4.447, 3.473, 10.512], [7.305, 10.202, 12.262], [9.252, 0.925, 7.937], [0.346, 1.408, 5.804], [4.873, 4.22, 11.919], [6.62, 9.999, 7.8], [1.799, 3.466, 8.748], [5.679, 4.941, 7.575], [5.818, 0.955, 5.627], [10.366, 7.869, 12.248], [1.825, 1.175, 6.482], [6.286, 9.044, 11.795], [1.164, 7.209, 6.693], [4.845, 2.131, 6.178], [5.746, 4.946, 5.942], [5.947, 3.51, 9.815], [6.72, 2.391, 12.215], [1.703, 10.051, 6.487], [2.089, 1.756, 10.884], [2.463, 9.679, 13.506], [7.77, 6.527, 11.897], [7.384, 5.005, 12.193], [5.318, 7.782, 7.816], [0.31, 5.913, 7.267], [3.46, 8.271, 6.141], [3.598, 2.218, 11.223], [8.858, 8.914, 8.966], [5.643, 9.071, 8.749], [2.935, 8.716, 11.078], [2.117, 8.838, 8.566], [7.311, 4.863, 5.477], [4.976, 3.59, 5.426], [1.847, 2.175, 7.77], [2.095, 8.552, 6.968], [9.314, 7.468, 9.537], [10.202, 9.492, 12.611], [7.749, 0.898, 10.075], [9.296, 1.217, 6.308], [9.082, 7.004, 12.718], [3.354, 3.861, 9.316], [4.357, 10.012, 9.067], [9.771, 6.56, 8.292], [8.106, 6.695, 10.306], [6.4, 3.652, 8.259], [5.002, 7.804, 6.216], [8.697, 2.614, 5.732], [10.49, 7.71, 10.633], [8.28, 0.032, 5.758], [10.184, 0.178, 10.281], [9.142, 1.47, 12.302], [4.9, 9.618, 12.382], [8.919, 0.052, 9.25], [7.649, 1.19, 11.699], [1.109, 7.438, 13.107], [6.719, 10.214, 6.163], [3.318, 1.574, 5.904], [5.481, 2.404, 7.688], [1.247, 1.173, 12.23], [10.264, 0.412, 11.863], [8.514, 4.124, 6.29], [2.197, 0.486, 9.947], [6.064, 8.851, 5.538], [6.293, 3.915, 12.717], [6.614, 7.573, 12.376], [1.253, 4.799, 7.999], [3.526, 8.821, 12.608], [6.234, 2.432, 20.751], [8.584, 9.52, 18.358], [7.699, 2.43, 22.143], [4.417, 8.454, 16.541], [10.008, 4.228, 18.9], [0.981, 5.933, 20.754], [0.982, 9.437, 20.75], [0.984, 2.436, 20.76], [8.957, 9.446, 20.553], [3.746, 7.686, 22.509], [7.613, 0.726, 18.54], [4.965, 7.608, 18.907], [2.038, 9.866, 17.581], [6.552, 4.178, 22.573], [3.709, 9.447, 20.554], [0.717, 0.783, 16.888], [6.232, 4.027, 14.322], [3.744, 4.184, 22.52], [5.122, 7.681, 21.044], [7.704, 5.929, 22.142], [4.983, 5.94, 16.613], [1.307, 7.685, 22.562], [8.96, 2.433, 20.561], [5.116, 0.683, 21.043], [6.195, 4.231, 16.341], [2.49, 5.574, 16.621], [3.136, 4.958, 14.012], [10.366, 0.686, 21.045], [2.326, 4.261, 18.809], [8.907, 6.04, 18.402], [3.726, 9.295, 18.378], [6.557, 7.68, 22.569], [3.606, 5.798, 18.436], [3.571, 6.983, 15.455], [7.704, 9.434, 22.139], [3.808, 2.548, 18.341], [4.305, 6.5, 10.208], [10.196, 0.7, 18.86], [2.454, 5.933, 22.139], [6.231, 9.432, 20.754], [2.452, 2.434, 22.148], [8.991, 4.184, 22.517], [2.446, 7.546, 18.541], [1.3, 0.683, 22.572], [1.007, 0.781, 14.962], [4.484, 0.655, 18.782], [2.1, 2.269, 17.316], [4.924, 4.268, 18.926], [8.991, 0.682, 22.518], [10.114, 7.71, 18.927], [7.297, 9.147, 16.828], [8.763, 2.294, 18.476], [6.548, 0.683, 22.568], [10.073, 9.45, 16.894], [3.742, 0.686, 22.516], [1.303, 4.187, 22.574], [10.369, 7.686, 21.041], [6.341, 7.574, 17.318], [0.876, 7.936, 17.336], [10.368, 4.182, 21.048], [7.65, 7.649, 18.85], [8.958, 5.935, 20.557], [8.996, 7.687, 22.51], [3.711, 5.93, 20.557], [2.453, 9.437, 22.138], [3.709, 2.438, 20.562], [5.116, 4.179, 21.048], [10.451, 6.019, 17.056], [6.233, 5.928, 20.757], [0.948, 4.14, 17.374], [7.519, 5.972, 16.897], [7.508, 3.498, 17.583], [1.595, 8.445, 14.107], [3.252, 6.198, 10.591], [3.814, 7.528, 13.527], [1.819, 7.961, 15.519], [10.106, 2.557, 16.911], [2.167, 4.398, 14.313], [1.69, 0.492, 13.722], [2.216, 5.854, 10.971], [4.773, 2.946, 16.678], [1.206, 3.831, 14.611]]}, "structure_after_r2SCAN": {"cell_angstrom": [10.5, 10.5, 28.0], "elements": "O O O O Si O Si O O O O O Si O O Si Si Si O Si Si O O O Si O Si O O Si O O O Si O O O O O Si Si O O Si O O O O O Si Si O O O O O O Si Si O Si O O O Si Si O O Si O O Si O Hf Hf O O O O O O O O O O O O Hf O O Hf Hf O O O Hf Hf O O Hf O Hf Hf O Hf Hf Hf Hf O O Hf O Hf O O O O O O O O O O Hf O O O O Hf Hf Hf Hf O O O O Hf O Hf O O Hf O O Be C O O O C Be O O O", "tags": "0100111100100001010001101111000100100000111011001000101111110001101011012121122222111221122212221112111211211122221211112111212221121222222121111111111111", "positions_angstrom": [[7.958, 3.794, 7.786], [6.295, 8.797, 10.178], [5.118, 6.359, 5.486], [9.864, 5.05, 6.235], [2.926, 9.603, 9.7], [1.162, 2.9, 10.154], [4.443, 3.472, 10.507], [7.299, 10.19, 12.241], [9.252, 0.925, 7.937], [0.346, 1.408, 5.804], [4.858, 4.229, 11.905], [6.62, 9.999, 7.8], [1.799, 3.466, 8.748], [5.679, 4.941, 7.575], [5.818, 0.955, 5.627], [10.355, 7.856, 12.203], [1.825, 1.175, 6.482], [6.288, 9.021, 11.79], [1.164, 7.209, 6.693], [4.845, 2.131, 6.178], [5.746, 4.946, 5.942], [5.942, 3.514, 9.808], [6.695, 2.381, 12.196], [1.703, 10.051, 6.487], [2.086, 1.749, 10.861], [2.495, 9.64, 13.476], [7.77, 6.494, 11.887], [7.371, 4.978, 12.189], [5.318, 7.782, 7.816], [0.31, 5.913, 7.267], [3.46, 8.271, 6.141], [3.595, 2.212, 11.197], [8.858, 8.914, 8.966], [5.643, 9.071, 8.749], [2.913, 8.714, 11.046], [2.117, 8.838, 8.566], [7.311, 4.863, 5.477], [4.976, 3.59, 5.426], [1.847, 2.175, 7.77], [2.095, 8.552, 6.968], [9.292, 7.461, 9.53], [10.172, 9.471, 12.571], [7.746, 0.896, 10.066], [9.296, 1.217, 6.308], [9.097, 6.962, 12.684], [3.353, 3.859, 9.302], [4.357, 10.012, 9.067], [9.771, 6.56, 8.292], [8.094, 6.672, 10.29], [6.4, 3.652, 8.259], [5.002, 7.804, 6.216], [8.697, 2.614, 5.732], [10.481, 7.704, 10.594], [8.28, 0.032, 5.758], [10.187, 0.192, 10.276], [9.131, 1.469, 12.291], [4.892, 9.575, 12.354], [8.921, 0.052, 9.256], [7.636, 1.183, 11.696], [1.136, 7.449, 13.0], [6.719, 10.214, 6.163], [3.318, 1.574, 5.904], [5.481, 2.404, 7.688], [1.254, 1.155, 12.193], [10.254, 0.409, 11.867], [8.514, 4.124, 6.29], [2.198, 0.499, 9.9], [6.064, 8.851, 5.538], [6.267, 3.899, 12.722], [6.63, 7.554, 12.36], [1.253, 4.799, 7.999], [3.525, 8.758, 12.568], [6.099, 2.319, 20.526], [8.433, 9.427, 18.144], [7.564, 2.316, 21.918], [4.27, 8.36, 16.32], [9.979, 4.104, 18.708], [0.846, 5.819, 20.529], [0.847, 9.323, 20.526], [0.849, 2.322, 20.536], [8.822, 9.332, 20.328], [3.61, 7.573, 22.285], [7.497, 0.7, 18.244], [4.828, 7.51, 18.683], [1.866, 9.756, 17.428], [6.416, 4.064, 22.348], [3.574, 9.333, 20.329], [0.567, 0.671, 16.721], [6.178, 4.0, 14.316], [3.609, 4.071, 22.295], [4.986, 7.567, 20.819], [7.569, 5.816, 21.917], [4.825, 5.828, 16.446], [1.172, 7.572, 22.338], [8.825, 2.32, 20.336], [4.98, 0.569, 20.818], [6.084, 4.195, 16.352], [2.347, 5.441, 16.399], [2.711, 4.87, 13.721], [10.23, 0.572, 20.82], [2.248, 4.118, 18.578], [8.681, 5.82, 18.13], [3.575, 9.182, 18.172], [6.422, 7.567, 22.344], [3.47, 5.694, 18.244], [3.42, 6.871, 15.29], [7.569, 9.321, 21.915], [3.693, 2.423, 18.114], [4.205, 6.492, 10.148], [10.06, 0.62, 18.652], [2.319, 5.819, 21.915], [6.096, 9.318, 20.529], [2.317, 2.32, 21.923], [8.856, 4.071, 22.292], [2.307, 7.419, 18.32], [1.165, 0.569, 22.347], [0.842, 0.625, 14.785], [4.341, 0.533, 18.566], [1.991, 2.146, 17.061], [4.837, 4.174, 18.658], [8.856, 0.568, 22.293], [9.942, 7.588, 18.721], [7.128, 9.128, 16.627], [8.654, 2.238, 18.285], [6.413, 0.569, 22.344], [9.909, 9.344, 16.699], [3.607, 0.572, 22.291], [1.168, 4.073, 22.35], [10.234, 7.572, 20.816], [6.209, 7.526, 17.061], [0.692, 7.815, 17.182], [10.233, 4.068, 20.824], [7.5, 7.512, 18.587], [8.823, 5.822, 20.332], [8.861, 7.573, 22.285], [3.576, 5.817, 20.332], [2.318, 9.324, 21.913], [3.574, 2.324, 20.337], [4.981, 4.065, 20.823], [10.282, 5.884, 16.857], [6.098, 5.815, 20.533], [0.834, 4.025, 17.167], [7.391, 5.993, 16.505], [7.537, 3.841, 17.729], [1.515, 8.479, 14.035], [3.154, 6.177, 10.532], [3.808, 7.409, 13.385], [1.702, 7.877, 15.389], [9.947, 2.452, 16.699], [1.759, 4.397, 14.187], [1.708, 0.441, 13.656], [2.116, 5.817, 10.901], [4.817, 2.724, 16.528], [0.806, 3.883, 14.614]]}, "run_times": ["melt and quench of 2 cells with the learned potential PET-MAD, 64 runs (154 atoms): 2,190 to 4,213 s each on 4 vCPUs (AMD EPYC, Intel Xeon).", "r²SCAN relaxation, 121 runs (154 atoms): 111 to 4,008 s each on 16 vCPUs (AMD EPYC, Intel Xeon).", "HSE06 single point, 4 runs (154 atoms): 328 to 388 s each on 16 vCPUs (AMD EPYC)."]}